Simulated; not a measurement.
{"formula": "RbPN2", "space_group": "C2/c", "property": "refractive index and optical absorption", "method": {"name": "r²SCAN by independent particles, moved to HSE06's gap, without excitons, local fields, phonons or spin–orbit coupling", "program": "dft", "known_error": "In our tests on 54 crystals with direct gaps over 1.2 eV, it missed the refractive index measured below the gap by 3% on average, while Abbe numbers were about a quarter too high, and absorption near the edge was often only half the measured."}, "notes": ["The remaining notes are on the crystal's structure and ground state.", "The gap in r²SCAN is typically 20 to 30% too narrow, by our tests."], "values": {"refractive_index_at_long_wavelengths": 1.75, "electronic_permittivity": 3.07, "refractive_index_at_589_nm": 1.77, "refractive_index_at_589_nm_by_polarisation": {"along b": 1.72, "perpendicular to the bc plane": 1.74, "along c": 1.86}, "birefringence_at_long_wavelengths": 0.127, "birefringence_at_589_nm": 0.133, "abbe_number": 49, "onset_of_direct_absorption_at_1_per_μm_eV": 6.06, "onset_above_band_gap_eV": 1.42, "onset_of_direct_absorption_at_10_per_μm_eV": 6.91, "direct_absorption_at_589_nm_per_μm": 0, "efficiency_of_an_ideal_solar_cell_0.5_μm_thick_by_direct_absorption_percent": 0.0}, "structure": {"cell": {"a": 6.329, "b": 10.586, "c": 4.519, "beta": 110.08}, "sites": [["Rb", "4e", 0, 0.1551, 0.25], ["P", "4e", 0, 0.5016, 0.25], ["N", "8f", 0.1472, 0.4198, 0.0732]], "relaxed_in": "r²SCAN", "starting_structure": "a calculated one from the Open Quantum Materials Database"}, "ground_state": {"method": "r²SCAN", "program": "dft", "energy_above_hull_meV_per_atom": 27, "magnetic_order": "none"}, "notes_on_the_results": {"notes": ["Every transition is moved up by 0.77 eV, which makes the least direct gap 4.65 eV, as in HSE06. That is also its band gap, to within 0.02 eV.", "The transition across r²SCAN's least direct gap, at Γ, is forbidden or nearly so: its Kane energy 2|p|²/m is under 0.01 eV. The first transition at that point whose mean Kane energy is 1 eV or more lies 1.41 eV higher.", "Direct absorption that is under 1 per μm, but can still matter in a thick piece, begins at the least direct gap of 4.65 eV.", "Some polarisation reaches 1 per μm at 5.76 eV, and at 6.09 eV all of them do, a spread of 0.33 eV. The first polarisation lies along b and the last at 48° from a, 90° apart. In between, the strongest absorption falls back to 1.6 per μm, at 6.06 eV.", "Up to 12 eV, the mean ε₂, smoothed by 0.1 eV, has a peak of 5.1 at 8.5 eV.", "The onsets share the error of HSE06's gap. In our tests on crystals other than halides to which it gave 4 to 6 eV, HSE06 missed 14 measured band gaps by 0.4 eV on average, nearly always too narrow, and 28 edges of absorption by as much, either way.", "The remaining notes are on the crystal's structure and ground state.", "The crystal lies 27 meV per atom above another structure of this formula, one from our own calculations in space group Cmce."]}, "run_times": {"this_property": ["HSE06 single point with band energies (8 atoms, 36 k-points, bands at 3 k-points): 4 s on 16 vCPUs (AMD EPYC).", "r²SCAN single point with independent-particle optics (8 atoms, 126 k-points, 53 bands, k·p interpolation between the k-points): 44 s on 4 vCPUs (Intel Xeon).", "r²SCAN single point with independent-particle optics (8 atoms, 126 k-points, 1 k-point for the optics, 16 empty bands): 16 s on 4 vCPUs (Intel Xeon).", "Together these used 5.1 vCPU-minutes."]}}